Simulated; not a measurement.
{"defect": "a vacancy of O", "passivant": "Cl", "place": "0.1 Å into the amorphous HfO₂ from interface 1, amorphous In₃GaZn₂O₈ under amorphous HfO₂", "stack": "amorphous HfO₂ on amorphous In₃GaZn₂O₈", "series": ["the passivants of one O vacancy (at O113, a vacancy of O) in a stack of amorphous HfO₂ on amorphous In₃GaZn₂O₈, by the passivant", "Cl, at the vacancy that O113 leaves in a stack of amorphous HfO₂ on amorphous InGa₃Zn₂O₈, and in stacks made from the same glass, by the channel's share of In among In and Ga"], "model": "The clean cell has 260 atoms and is 11.0 × 11.0 Å in the plane. It repeats 14 Å of amorphous In₃GaZn₂O₈ and 12 Å of amorphous HfO₂, with no vacuum. The periodic stack has 14 Å of amorphous In₃GaZn₂O₈ and 12 Å of amorphous HfO₂, with two abrupt interfaces and no hydrogen. Both glasses were melted and quenched together, with walls to keep their cations from mixing, on the learned potential NEP89, and then annealed on the learned potential PET-MAD, while a restraint kept the layers from polarising along the normal. This one was chosen from 8 that r²SCAN relaxed, by their energies, gaps, built-in fields and odd coordinations. It was quenched as InGaZnO₄, and In then replaced half of the Ga, evenly in depth and on the sites with more neighbours. r²SCAN aged it by keeping whichever of 812 local disturbances lowered it, and relaxed its atoms and its period at a fixed area. The glass rearranged on that replacement, with atoms moving by up to 2.3 Å, so a site may have other neighbours than in the InGaZnO₄ stack. The disorder of so small a cell leaves a built-in field of about 0.4 V/nm in the amorphous In₃GaZn₂O₈, in r²SCAN. It is one model of many possible local structures.", "method": "Plane-wave PAW DFT in our DFT code, with waves that fade out about a cutoff of 510 eV and end at 561, the one k-point (¼, ¼, ¼) and 0.01 eV of Gaussian smearing. The meta-GGA r²SCAN and the screened hybrid HSE06 each relaxed all the atoms, at a fixed lattice. The learned potential PET-MAD, which knows no charge, relaxed 44 starts of the bare defect and 48 with the passivant, and proposed their forms. Rough neutral single points, and then the relaxed states' orbitals, suggested which charges could be stable with the Fermi level between about -0.4 and 3.9 eV on HSE06's scale below. No charge past ±4 was tried, nor past ±2 in a cell that differs from the clean one only by an O atom or an added H. r²SCAN relaxed the likeliest forms, and any that were built by rule, with the charge +2, +1 or 0 when bare and +1 or 0 with the passivant. In each charge that the bare defect or the passivated one held, it also relaxed any new form among the lowest two that another learned potential found from those forms and 32 or more distortions. For the bare and the passivated defect that search had two rounds, whose starts and forms are counted together, repeats included. The second had more and other distortions, and handed up to twice as many forms to r²SCAN. HSE06 relaxed the lowest of them, and further starts. Each charge's lowest state was then solved again with a free spin and a search for lower electronic states. A charge counts only if it stays at the defect, and its periodic images are removed by this study's own solution of Komsa and Pasquarello's model for layered dielectrics. The single points are only of the charges that HSE06 holds. So small a cell can't show a shallow level. A layer's band edges are calculated apart, in the same functional on a k-mesh, and lined up by the potential at its inner atoms. They are the bulk material's, and lack a thin layer's confinement, though a monolayer's are those of the lone sheet. A crystal's have r²SCAN's shift from spin–orbit coupling, which nothing else has, and a glass's lie in the tails of its bands. No energy has vibrations or temperature.", "known_errors": "Against 10 measured activation energies of H₂'s reaction with dangling bonds and of the H's loss, with zero-point terms, HSE06 was 0.35 eV off on average (16% of their size). That missed our marks, but beat predicting no change between like cases. The others' mean misses were: HISS 0.36 eV (17%), r²SCAN 0.39 eV (18%). At the Si and Ge of a channel, its barriers counted from H₂ in the gas were on average 0.33 eV too low (21%), and its energies to free an H atom 0.48 eV too high (18%). Some of the measured barriers count from H₂ dissolved in the oxide, which could move that first error by 0.1 eV (6%) either way. Those are all in Si, SiGe, SiC or SiO₂, and no other material's, passivant's or step's energy was checked. r²SCAN's anharmonic X–H stretches were on average 2.6% from 12 measured ones, some of them on free surfaces. That failed our check, as it did no better between like cases than predicting no change. Against 10 measured levels of dangling bonds at Si and SiC under SiO₂, HSE06 was 0.58 eV off on average (28% of the gap). That failed our check, as it did no better between like cases than predicting no change. On Si its +1/0 levels were on average 0.31 eV too low (28%), and its 0/−1 levels 0.13 eV too high (12%). On SiC those of a C adatom over a second-layer C, which may not be the measured centre, were 2.01 eV too high (62%). Against 46 measured levels of main-group defects in bulk crystals, placed in the middle of such stacks' channels, HSE06 gave a value for 43, and was 0.13 eV off on average (7% of the gap). That missed our marks, but beat predicting no change between like cases. Against 24 measured levels of transition metals placed likewise, HSE06 was 0.18 eV off on average (13% of the gap). That passed our check. Against 9 measured levels in insulators, which are less surely assigned, HSE06 gave a value for 7, and was 0.54 eV off on average (8% of the insulator's calculated gap), mostly too low. That missed our marks, but beat predicting no change between like cases. Against 36 measured valence offsets at insulators, HSE06 was 0.73 eV off on average (36% of their size), mostly too low. That missed our marks, but beat predicting no change between like cases. HSE06's isotropic hyperfine couplings were a median of 22% from 9 measured ones. That missed our marks, but beat predicting no change between like cases. A 4×4 k-mesh moved r²SCAN's formation energies of seven defects by up to 0.03 eV (about 1%) in a stack on Si that is 12 Å wide, and a Si vacancy's by 0.18 eV (about 5%) in one of 11 Å. The search for forms had one round unless the method says two, and it can miss a lower one, above all in a glass. After one round, a harder search put some charge over 0.1 eV lower in r²SCAN in 18 of 70 random defects, by 0.55 eV on average (19% of those formation energies) and up to 1.3. After two, a third round did so in 8 of 50 others, by 0.47 eV on average (23% of those formation energies) and up to 1.0. A state with fewer than two unpaired electrons had our DFT code's light search for lower electronic states, and its standard one lowered none of 180 such states. In 139 defects, VASP's r²SCAN levels on the same structures differed by 0.02 eV on average (0.8% of the first layer's HSE06 gap). In 73 cases drawn at random, a wider search from another seed found a passivated form over 0.1 eV lower in r²SCAN for 21, by up to 3.44 eV (74% of its binding energy). In 69 cases, VASP's r²SCAN binding energy on the same structures differed by 0.03 eV on average (0.5%).", "notes": ["Bare: No vacancy was annealed. An ionic glass can close up around an ionised one, so charge +2 may reach lower forms, which would raise its levels. In two bulk cells of amorphous IGZO, anneals gained 0.5 to 0.9 eV, though much of that may have been the glass's own ageing.", "Bare: The defect may have further levels in its own layer's wider gap, since a charge whose orbital lies in the bands of amorphous In₃GaZn₂O₈ can't be kept on it here.", "Bare: At a level outside the gap of amorphous In₃GaZn₂O₈, one of the two charges would in time give its carrier to those bands. It stays at the defect here, since this thin cell's gap is wider or its own atoms hold it.", "With the passivant: Other charges were tried only in r²SCAN, which gave none that HSE06 took up. This cell can't show a shallow level."], "conventions": "Edges, levels and orbitals count from each functional's own valence edge of amorphous In₃GaZn₂O₈, where that layer comes nearest to the bare defect. A built-in field makes that edge vary with depth, which moves any energy that changes the charge. A binding energy is what it takes to remove the passivant, and a reaction energy is negative where passivation gives energy off. An energy at an edge or at mid-gap has the Fermi level there in amorphous In₃GaZn₂O₈, and each defect in its lowest held charge. Atoms keep their numbers in the clean stack, added ones follow those, and z runs across the layers. Each near atom is at its periodic image nearest the defect, so a bond may cross the cell's edge. An IAO charge is an atom's charge in our DFT code's intrinsic atomic orbitals.", "band_edges_eV": {"HSE06": {"amorphous In₃GaZn₂O₈": {"valence": 0.0, "conduction": 2.26}, "amorphous HfO₂": {"valence": -0.42, "conduction": 5.14}}, "HISS": {"amorphous In₃GaZn₂O₈": {"valence": 0.0, "conduction": 3.19}, "amorphous HfO₂": {"valence": -0.47, "conduction": 5.89}}, "TASK": {"amorphous In₃GaZn₂O₈": {"valence": 0.0, "conduction": 2.07}, "amorphous HfO₂": {"valence": -0.59, "conduction": 4.73}}, "r²SCAN": {"amorphous In₃GaZn₂O₈": {"valence": 0.0, "conduction": 1.18}, "amorphous HfO₂": {"valence": -0.51, "conduction": 3.93}}}, "binding_energy_eV": {"against a free Cl atom": {"at the conduction edge": {"HSE06": 1.91, "HISS": 2.36, "r²SCAN": 2.07}}}, "effect on the gap of amorphous In₃GaZn₂O₈": {"bare, it has the charge +2 across the gap, as a fixed charge or an ionised donor; with the passivant, it has the charge +1 across the gap, as a fixed charge or an ionised donor": ["HSE06", "HISS", "r²SCAN"]}, "lowest_held_charges_as_the_Fermi_level_rises_through_that_gap": {"bare": {"HSE06": ["+2"], "HISS": ["+2"], "TASK": ["+2"], "r²SCAN": ["+2"]}, "passivated": {"HSE06": ["+1"], "HISS": ["+1"], "r²SCAN": ["+1"]}}, "charge_transition_levels_eV": {"bare": {"+2/0": {"HSE06": 3.38, "HISS": 4.03, "TASK": 2.73}}, "passivated": "No deep level was found."}, "agreement_of_the_functionals": {"spread_of_the_binding_energy_at_mid-gap": "0.71 eV, or 91% of HSE06's binding energy", "all_give_the_reaction_with_the_elements_one_sign": false, "all_give_one_effect_on_the_gap": true}, "bare_at_mid-gap_in_HSE06": [{"charge": "+2", "net_spin_moment_mu_B": 0, "atoms": [{"atom": "Zn51", "bonds_angstrom": {"O257": 1.807, "O114": 1.853, "O95": 1.937}, "bond_angles_degrees": [92.5, 123.6, 138.8], "iao_charge": 1.51, "iao_charge_in_the_clean_stack": 1.53}, {"atom": "Hf144", "bonds_angstrom": {"O237": 2.003, "O193": 2.005, "O128": 2.067, "O91": 2.094, "O212": 2.172, "O195": 2.334}, "iao_charge": 1.58, "iao_charge_in_the_clean_stack": 1.52}, {"atom": "Hf178", "bonds_angstrom": {"O242": 1.975, "O88": 2.013, "O137": 2.036, "O193": 2.056, "O97": 2.206, "O252": 2.278}, "iao_charge": 1.49, "iao_charge_in_the_clean_stack": 1.48}, {"atom": "In5", "bonds_angstrom": {"O250": 2.028, "O105": 2.065, "O249": 2.074, "O191": 2.381, "O260": 2.445, "O218": 2.48}, "iao_charge": 1.19, "iao_charge_in_the_clean_stack": 1.2}, {"atom": "O195", "bonds_angstrom": {"In2": 2.151, "In15": 2.17, "Hf143": 2.224, "Hf144": 2.334}, "bond_angles_degrees": [85.5, 93.2, 95.8, 102.1, 116.1, 141.7], "iao_charge": -0.84, "iao_charge_in_the_clean_stack": -0.85}, {"atom": "In9", "bonds_angstrom": {"O132": 2.058, "O65": 2.129, "O260": 2.139, "O83": 2.205, "O121": 2.366, "O250": 2.37}, "iao_charge": 1.17, "iao_charge_in_the_clean_stack": 1.18}, {"atom": "O218", "bonds_angstrom": {"Ga20": 2.064, "In15": 2.078, "Zn42": 2.13, "In5": 2.48}, "bond_angles_degrees": [78.5, 94.3, 94.9, 98.6, 157.4, 159.3], "iao_charge": -0.92, "iao_charge_in_the_clean_stack": -0.91}, {"atom": "O117", "bonds_angstrom": {"Zn57": 1.962, "Hf174": 1.987, "Hf164": 2.026}, "bond_angles_degrees": [104.4, 126.1, 127.8], "iao_charge": -0.89, "iao_charge_in_the_clean_stack": -0.9}], "distances_across_the_defect_angstrom": {"Hf144–Hf178": 3.54, "Zn51–Hf144": 4.19, "Zn51–Hf178": 4.26}, "new_bonds_angstrom": {"In5–O260": 2.44, "Hf144–O195": 2.33}, "broken_bonds_angstrom": {"In5–O195": 3.32, "In9–O218": 2.81, "O117–Hf178": 3.1, "Hf179–O193": 3.93}, "largest_move_of_a_host_atom_angstrom": {"within 5 Å": 1.42, "beyond": 0.55}, "included_correction_for_periodic_images_eV": 0.13}], "passivated_in_HSE06": [{"charge": "+1", "net_spin_moment_mu_B": 0, "atoms": [{"atom": "Cl261", "bonds_angstrom": {"Zn51": 2.339, "Hf144": 2.583, "Hf178": 2.604}, "bond_angles_degrees": [85.0, 136.1, 138.2], "iao_charge": -0.34}, {"atom": "In5", "bonds_angstrom": {"O250": 2.028, "O105": 2.054, "O249": 2.078, "O260": 2.386, "O218": 2.492}, "iao_charge": 1.19, "iao_charge_in_the_clean_stack": 1.2}, {"atom": "O191", "bonds_angstrom": {"Ga11": 1.847, "Zn41": 1.996, "In26": 2.273}, "bond_angles_degrees": [100.9, 106.3, 125.3], "iao_charge": -0.93, "iao_charge_in_the_clean_stack": -0.92}, {"atom": "O195", "bonds_angstrom": {"In15": 2.175, "In2": 2.191, "Hf143": 2.253, "Hf144": 2.289}, "bond_angles_degrees": [86.6, 95.0, 95.0, 102.1, 112.4, 145.2], "iao_charge": -0.83, "iao_charge_in_the_clean_stack": -0.85}, {"atom": "In9", "bonds_angstrom": {"O132": 2.054, "O65": 2.129, "O260": 2.155, "O83": 2.192, "O121": 2.287, "O250": 2.431}, "iao_charge": 1.17, "iao_charge_in_the_clean_stack": 1.18}, {"atom": "O218", "bonds_angstrom": {"Ga20": 2.036, "In15": 2.09, "Zn42": 2.124, "In5": 2.492}, "bond_angles_degrees": [78.1, 93.4, 95.1, 99.8, 156.9, 158.4], "iao_charge": -0.93, "iao_charge_in_the_clean_stack": -0.91}], "new_bonds_angstrom": {"In5–O260": 2.39, "In29–O209": 2.36, "Zn51–Cl261": 2.34, "Hf144–O195": 2.29, "Hf144–Cl261": 2.58, "Hf178–Cl261": 2.6}, "broken_bonds_angstrom": {"In5–O191": 2.51, "In5–O195": 3.4, "In9–O218": 2.8}, "largest_move_of_a_host_atom_angstrom": {"within 5 Å": 0.8, "beyond": 0.62}, "included_correction_for_periodic_images_eV": 0.02, "near_atoms_angstrom": {"Cl261": [0.0, 0.0, 0.0], "Zn51": [-1.62, -0.32, -1.66], "Hf144": [2.18, 1.35, 0.33], "Hf178": [0.21, -0.53, 2.54], "O193": [0.94, 1.48, 2.05], "O212": [1.81, 0.9, -1.94], "O257": [-2.85, -0.21, -0.31], "O242": [1.41, -1.9, 1.67], "Zn57": [-0.76, 2.41, 1.52], "O114": [-0.69, -1.72, -2.51], "In23": [1.46, -1.31, -2.46], "O91": [3.17, -0.44, -0.12], "O137": [-1.59, -1.53, 2.36], "O117": [-2.07, 1.09, 2.33], "O259": [1.71, -2.8, -0.89], "O95": [-1.16, 0.92, -3.08], "O237": [1.64, 3.21, -0.15], "Ga11": [-4.27, 0.85, -0.78], "In2": [3.92, 0.48, -2.06], "In26": [-2.12, 2.74, -3.08], "O195": [4.14, 2.09, -0.59], "O191": [-3.82, 2.45, -1.59], "Zn41": [-3.25, 3.68, -0.13], "In15": [3.32, 3.98, -1.29], "O218": [3.21, 3.51, -3.32], "Hf143": [5.06, 2.68, 1.38], "Ga20": [1.44, 4.41, -3.79], "O105": [-3.78, 2.01, -4.33], "O249": [4.6, 1.27, -3.91], "Zn42": [3.29, 2.33, -5.08], "O132": [4.2, -3.85, -3.31], "In5": [-5.36, 3.02, -3.5], "O250": [5.4, 4.76, -2.49], "O83": [2.45, 5.36, -5.19], "O121": [-4.21, -4.98, -4.47], "O260": [4.89, 3.74, -5.64], "In9": [4.55, -5.4, -4.61], "O65": [4.62, -4.01, -6.22]}}], "higher_forms_with_the_passivant": {"charge +1": {"r²SCAN": [{"eV_higher": 0.36, "net_spin_moment_mu_B": 0, "new_bonds_angstrom": {"In5–O260": 2.25, "Zn51–Cl261": 2.31, "Zn57–Cl261": 2.52, "Zn60–O213": 2.11, "Hf144–O242": 2.26, "Hf144–Cl261": 2.57, "Hf178–Cl261": 2.86}, "broken_bonds_angstrom": {"In5–O191": 2.94, "In5–O195": 3.29, "Zn60–O242": 3.14}}]}}, "charges_tried_and_not_held_with_the_passivant": {"r²SCAN": {"0": "an electron lay in the stack's own empty states, wholly or in part"}}, "run_times": ["r²SCAN relaxation in our DFT code, 22 runs (259 to 260 atoms): 135 to 951 s each on 16 vCPUs (AMD EPYC, Intel Xeon).", "search of the defect's forms with the learned potential PET-MAD, 4 runs (259 to 260 atoms): 192 to 337 s each on 16 vCPUs (AMD EPYC, Intel Xeon).", "r²SCAN single point with a search for lower states in our DFT code, 3 runs (259 to 260 atoms): 176 to 261 s each on 32 vCPUs (AMD EPYC).", "r²SCAN rough single points on the proposed forms in our DFT code, 9 runs (259 to 260 atoms): 49 to 281 s each on 16 vCPUs (AMD EPYC).", "relaxations with a learned potential, and not DFT, 4 runs (259 to 260 atoms): 7 to 13 s each on one shared H100.", "HSE06 relaxation in our DFT code, 3 runs (259 to 260 atoms): 28 to 53 s each on one H200.", "HSE06 single point with a search for lower states in our DFT code (260 atoms): 1,199 s on 32 vCPUs (AMD EPYC).", "HSE06 relaxation in our DFT code, 2 runs (259 atoms): 327 to 387 s each on 32 vCPUs (AMD EPYC).", "HSE06 single point with a search for lower states in our DFT code (259 atoms): 65 s on one H100.", "HSE06 single point with a search for lower states in our DFT code, 2 runs (259 to 260 atoms): 60 to 62 s each on one H200.", "HISS single point with a search for lower states in our DFT code (259 atoms): 88 s on one H100.", "HISS single point with a search for lower states in our DFT code (260 atoms): 1,479 s on 32 vCPUs (AMD EPYC).", "HISS single point with a search for lower states in our DFT code, 2 runs (259 to 260 atoms): 81 to 147 s each on one H200.", "TASK single point with a search for lower states in our DFT code, 3 runs (259 to 260 atoms): 177 to 576 s each on 32 vCPUs (AMD EPYC)."]}